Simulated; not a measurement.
{"formula": "In3ZrF7", "space_group": "P1", "property": "second-order optical susceptibility", "method": {"name": "r²SCAN perturbation theory to third order, for the electrons at low frequency with the ions held, on the structure from r²SCAN+rVV10", "program": "The DFT code, with our own scripts for the figures over directions", "known_error": "In our tests on 17 crystals with gaps over 1.5 eV in r²SCAN, a main entry was typically 15% from the one measured with infrared light and at worst 3 times it, in NaNO₂, and small entries were far rougher."}, "notes": ["The response has local fields but no excitons, and keeps r²SCAN's own gap, which is about 2.4 eV on its k-mesh, though a mesh can miss the band edges.", "d is half of χ⁽²⁾, in Voigt's notation with x along a and y in the plane of a and b. Symmetry, and Kleinman's at low frequency, gives the entries that aren't listed, and all change sign in the inverted crystal.", "A powder's d is Kurtz and Perry's root mean square over orientations, which ignores phase matching. The largest d is a size, without its sign.", "The remaining notes are on the crystal's structure and ground state.", "The gap of a halide in r²SCAN+rVV10 is typically 25 to 35% too narrow, by our tests."], "caution": "The crystal's structure or ground state is in some doubt; see the notes after the results.", "values": {"powder_d_pm_per_V": 5.81, "largest_d_with_pump_and_harmonic_polarised_alike_pm_per_V": 10.2, "light_polarised_for_that_d": "at θ = 73° from z and φ = −178° from x", "d_pm_per_V": {"d11": 8.36, "d31": -3.88, "d14": 3.41, "d16": 2.33, "d33": -1.98, "d23": 1.29, "d32": -1.24, "d22": 1.22, "d13": -1.0, "d12": -0.26}, "refractive_indices_for_light_polarised": {"at θ = 54° from z and φ = 85° from x": 1.913, "at θ = 49° from z and φ = −43° from x": 2.037, "at θ = 61° from z and φ = −161° from x": 2.105}, "miller_ratio_pm_per_V": 0.199}, "structure": {"cell": {"a": 5.223, "b": 6.39, "c": 6.407, "alpha": 105.53, "beta": 108.59, "gamma": 93.67}, "sites": [["In", "1a", 0, 0, 0], ["In", "1a", 0.2356, 0.77, 0.447], ["In", "1a", 0.7243, 0.1811, 0.4178], ["Zr", "1a", 0.4773, 0.4727, 0.8978], ["F", "1a", 0.1809, 0.3808, 0.5752], ["F", "1a", 0.201, 0.3627, 0.0189], ["F", "1a", 0.3697, 0.7727, -0.0757], ["F", "1a", 0.5876, 0.1721, 0.822], ["F", "1a", 0.7428, 0.5587, 0.7539], ["F", "1a", 0.7596, 0.5726, 0.2164], ["F", "1a", 0.9773, 0.972, 0.6392]], "relaxed_in": "r²SCAN+rVV10", "starting_structure": "a calculated one from the Alexandria database"}, "ground_state": {"method": "r²SCAN+rVV10", "program": "dft", "energy_above_hull_meV_per_atom": 60, "magnetic_order": "none"}, "notes_on_the_results": {"notes": ["Miller's ratio is the powder's d over the cube of the mean linear susceptibility. The run bounds its own numerical error at 0.04 pm/V in an entry of d.", "The remaining notes are on the crystal's structure and ground state.", "The crystal's relaxation moved far from the starting structure."]}, "run_times": {"this_property": ["r²SCAN DFPT Raman tensors and χ⁽²⁾ with their ground state (11 atoms, 80 k-points, further k-points of its own for the field's response): 73 s on 16 vCPUs (AMD EPYC)."]}}